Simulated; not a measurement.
{"formula": "Ba6IrPt2Au", "space_group": "R3", "property": "magnetic ground state among collinear orders", "method": {"name": "r²SCAN", "program": "dft", "known_error": "On metals with no moment on V to Ni or in an f shell in our tests, it told rightly whether a magnet has a net moment or is an antiferromagnet in 4 of 7, gave moments to 7 of 18 that have no magnetic order, and made weak magnets' moments several times too large. Its competing phases and elements may have used any of our builds. Put on one zero, their energies agreed within 0.13 meV per atom in nine of ten, but about one magnetic run in fifty ended in another state."}, "notes": ["The values with spin–orbit coupling rest on a further run, with no atom moved and the spins started along c. All the others leave it out.", "This is the lowest state found from two collinear starts."], "caution": "Some of these results are doubtful; see the notes after them.", "values": {"magnetic_order": "ferromagnetic", "kind_of_order_is_decided_in_this_method": false, "net_moment_μB_per_formula_unit": 0.41, "magnetisation_T": 0.012, "spin_polarisation_at_fermi_level_percent": -33, "with_spin_orbit": {"net_spin_moment_μB_per_formula_unit": 0.47}, "without_it_on_the_same_k_points": {"net_spin_moment_μB_per_formula_unit": 0.5}}, "structure": {"cell": {"a": 7.836, "c": 22.261}, "sites": [["Ba", "9b", 0.0011, 0.3394, 0], ["Ba", "9b", 0.0162, 0.7033, 0.1737], ["Ir", "3a", 0, 0, 0.2597], ["Pt", "3a", 0, 0, 0.0787], ["Pt", "3a", 0, 0, 0.585], ["Au", "3a", 0, 0, 0.7614]], "relaxed_in": "r²SCAN", "starting_structure": "a calculated one from the Alexandria database"}, "ground_state": {"method": "r²SCAN", "program": "dft", "energy_above_hull_meV_per_atom": 83}, "notes_on_the_results": {"notes": ["The polarisation is averaged over about 0.1 eV, and is negative since it favours the minority spin.", "The magnetic order is undecided, since no order with opposed spins was tried. The values are for parallel spins. The moment lies between the atoms. DFT often gives a metal weak moments that the real one lacks, so this one's may not be real."]}}